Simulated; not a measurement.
{"formula": "C5H6N3NaO7", "space_group": "P2_1/m", "property": "band gap under pressure", "method": {"name": "r²SCAN+rVV10, from cells of slightly less and more volume with the shape and atoms relaxed, at 0 K", "program": "dft", "known_error": "In our tests of r²SCAN on nine mostly stiff crystals without moments, the gap's dE/d ln V was on average 1.0 eV from the measured one and its dE/dP 7 meV per GPa, though a soft crystal's error per GPa can be many times that."}, "notes": ["Its molecules, chains or layers are only weakly bound to one another, so the modulus, and any slope per GPa, is rough.", "The remaining notes are on the crystal's structure and ground state.", "The gap in r²SCAN+rVV10 is typically 20 to 30% too narrow, by our tests."], "caution": "Some of these results are doubtful; see the notes after them.", "structure": {"cell": {"a": 3.493, "b": 13.997, "c": 8.88, "beta": 103.92}, "sites": [["Na", "2e", 0.0243, 0.25, 0.3265], ["C", "2e", 0.3023, 0.25, 0.7515], ["C", "4f", 0.194, 0.1689, 0.9878], ["C", "4f", 0.2605, 0.1647, 0.8403], ["O", "2e", 0.3603, 0.25, 0.6191], ["O", "4f", 0.1902, 0.0017, 0.8471], ["O", "4f", 0.4271, 0.6428, 0.6109], ["O", "4f", 0.4175, 0.061, 0.662], ["N", "2e", 0.1612, 0.25, 0.0629], ["N", "4f", 0.2899, 0.0707, 0.7796], ["H", "4f", 0.1724, 0.1027, 0.0484], ["H", "4f", 0.4594, 0.6477, 0.5055], ["H", "4f", 0.419, 0.5748, 0.6311]], "relaxed_in": "r²SCAN+rVV10", "starting_structure": "a measured one from the Crystallography Open Database"}, "values": {"gap_slope_with_pressure_meV_per_GPa": -27.6, "gap_slope_with_log_volume_eV": 0.44, "least_direct_gap_slope_with_log_volume_eV": 0.51, "hydrostatic_bulk_modulus_GPa": 16.1}, "ground_state": {"method": "r²SCAN+rVV10", "program": "dft", "energy_above_hull_meV_per_atom": 450, "band_gap_eV": 2.27, "magnetic_order": "none"}, "notes_on_the_results": {"notes": ["With 2% less and more volume (steps of 0.02 in ln V), and the shape and atoms relaxed, the pressure changes by +0.34 and −0.31 GPa, which is a bulk modulus of 16.1 GPa. Each 1% of volume changes a by 0.47%, b by 0.18% and c by 0.12%, and the angles too.", "The r²SCAN+rVV10 gap changes by −8 meV when squeezed and by +10 meV when stretched, so dE/d ln V is 0.44 eV and dE/dP is −27.6 meV per GPa.", "The least direct gap changes by −9 meV when squeezed and by +11 meV when stretched, so its dE/d ln V is 0.51 eV and its dE/dP is −31.6 meV per GPa.", "A slope of under 1 eV in the volume is within the method's error, so even its sign is unsure.", "The remaining notes are on the crystal's structure and ground state.", "Its volume ends 8% smaller than in the measured structure from which it began. The calculation leaves out thermal and zero-point expansion."]}, "run_times": {"this_property": ["r²SCAN+rVV10 relaxation in a fixed cell, 9 runs (44 atoms, 96 k-points): from 15 s (1 step) to 71 s (8 steps) on 16 vCPUs (AMD EPYC), summing to 6.5 min.", "r²SCAN+rVV10 single point with band energies, 3 runs (44 atoms, 20 k-points): from 9 s (bands at 34 k-points) to 13 s (bands at 44 k-points) on 16 vCPUs (AMD EPYC), summing to 34 s.", "Together these used 1.9 vCPU-hours."]}}